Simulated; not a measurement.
{"formula": "Ga2Te5", "space_group": "I4/m", "property": "point defect", "of": {"defect": "Sb on Te's site", "site": ["Te", "8h", 0.1855, 0.3303, 0]}, "method": {"name": "r²SCAN+rVV10 supercell at one k-point, searched from several starting structures in PBEsol, corrected for its size, and set against HSE06's band edges", "program": "VASP 6.6.1, with our DFT code for the band edges and the permittivity, and pydefect 0.10.1 for the correction", "known_error": "Twenty-four acceptors' levels were 0.26 eV from measured ones on average, and mostly too deep; formation energies were 0.5 eV off for Schottky and Frenkel pairs, nearly all in halides, and a like calculation of neutral oxygen vacancies was 0.8 eV off."}, "notes": ["Charges from +1 to −1 were calculated, in a supercell of 56 atoms whose images lie 13.2 Å apart. There, at one mean-value k-point, away from Γ, VASP relaxed seven defect structures with PBEsol, and then, with r²SCAN+rVV10, the best at each charge that the defect held. A relaxation stops, often at its first step in the second functional, once it is predicted to gain under 4 meV more in the first or 8 meV in the second, and that gain is counted. One that runs out of steps may have up to 50 meV left. The size correction (after Kumagai and Oba) uses a static permittivity of 13 to 27 by axis. Of two sites it is on the one that is lowest at a charge of −1, by 0.03 eV in PBEsol. Its other charges were started only there, and on another site its levels may differ.", "Only the nearest neighbours are listed, so longer bonds may be left out.", "The remaining notes are on the crystal's structure and ground state.", "Without spin–orbit coupling, a narrow gap in r²SCAN+rVV10 of a compound of Sb, Te, Hg or Tl can be too wide as well as too narrow."], "caution": "Some of these results are doubtful; see the notes after them.", "structure": {"cell": {"a": 8.004, "c": 6.862}, "sites": [["Ga", "4d", 0, 0.5, 0.25], ["Te", "2a", 0, 0, 0], ["Te", "8h", 0.1855, 0.3303, 0]], "relaxed_in": "r²SCAN+rVV10", "starting_structure": "a calculated one from the Materials Project"}, "values": {"host_band_gap_eV": 1.51, "stable_charges": [0, -1], "further_charges_may_be_stable": true, "transition_levels": [{"charges": "0/-1", "above_valence_band_eV": null, "below_conduction_band_eV": null}], "formation_energy_with_fermi_level_at_valence_band_top_eV": {"0": null, "-1": 1.64}, "formation_energy_with_fermi_level_in_mid_gap_eV": 0.88, "growth_for_these_energies": {"favours_the_defect": "most", "chemical_potentials_from_elements_at_0_K_eV": {"Sb": -0.24, "Te": -0.05}, "in_equilibrium_with": ["solid Ga₂Te₃ from the Materials Project", "solid Sb₂Te₃ from the Materials Project"]}}, "ground_state": {"method": "r²SCAN+rVV10", "program": "our DFT code", "energy_above_hull_meV_per_atom": 0, "magnetic_order": "none"}, "notes_on_the_results": {"notes": ["Aligned by the mean electrostatic potential, HSE06's valence-band top lies 0.17 eV below r²SCAN+rVV10's, and its conduction-band bottom 0.18 eV above r²SCAN+rVV10's, whose gap is 1.17 eV with the supercell's settings. These values leave out spin–orbit coupling, which narrows the ground state's gap by 0.05 eV. Unless it is said below, a deep level stays put while those edges move, so its depth changes by that edge's shift.", "The level (0/−1) isn't settled: at a charge of 0, the search for a trapped hole found only one that is spread over many atoms, whose depth this method can't give. It isn't known whether the defect can turn positive.", "At a charge of −1, it has 2 Ga at 2.65 Å and 1 Te at 2.87 Å, where Te had 2 Ga at 2.64 Å and 1 Te at 3.03 Å.", "These further numbers aren't settled. A state at a charge of +1 isn't counted, since a carrier is too loosely held for this method to be trusted on its energy. A state at a charge of 0 isn't counted, since a carrier might trap itself more deeply. If they are counted, then by r²SCAN+rVV10's own states, at +1, 0 and −1, (+1/0) lies 0.00 eV above the valence-band top, and (0/−1) lies 0.20 eV above the valence-band top. A carrier in a wide orbital is counted from its band edge there, and moves with it from r²SCAN to HSE06. The energy of so spread a hole depends on the cell. At its one k-point, the perfect crystal's highest filled level lies 0.03 eV below the valence-band top.", "These numbers aren't settled, and are only for information. With the Fermi level at the valence-band top, the formation energy came out at 1.62 eV or less at a charge of 0. A bound isn't a run's energy, but that of the next charge with a weakly bound carrier added.", "The remaining notes are on the crystal's structure and ground state.", "Only estimates put some other structures of this formula higher, so one may still be lower. They rest on stored DFT results in our DFT code's r²SCAN, shifted by a fit to the scale of our DFT code's r²SCAN+rVV10. Only the shift depends on structures that a learned potential relaxed."]}, "run_times": {"this_property": ["Our DFT code, r²SCAN single point, 2 runs (7 atoms): 4 s (45 k-points) and 6 s (192 k-points) on 4 vCPUs (AMD EPYC).", "Our DFT code, r²SCAN single point with band energies, 3 runs (7 atoms): from 6 s (45 k-points, bands at 30 k-points) to 7 s (108 k-points, bands at 4 k-points) on 4 vCPUs (AMD EPYC), summing to 20 s.", "Our DFT code, HSE06 single point with band energies (7 atoms, 4×4×4 k-mesh, bands at 3 k-points): 37 s on 16 vCPUs (AMD EPYC).", "Our DFT code, r²SCAN DFPT Γ-point phonons, permittivity and Born charges with their ground state (7 atoms, 96 k-points, 7×7×7 k-mesh for the density and further k-points of its own for the field's response): 48 s on 16 vCPUs (AMD EPYC).", "pydefect, finite-size charge corrections, 7 runs: 2 s each on 4 vCPUs (AMD EPYC), summing to 14 s.", "Its runs, timed or not, include those on the perfect crystal, and any on an element, but not those behind its hull of competing phases."]}}